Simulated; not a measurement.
{"formula": "Na2MoO4", "space_group": "Fd-3m", "property": "relaxed structure and ground state", "method": {"name": "BLYP", "program": "dft", "in_general": "The crystal is relaxed with density functional theory in a plane-wave PAW code, using BLYP, a GGA functional, with spin. DFT starts from a learned potential's guess (PET-MAD or PET-OMat) where that lies near the starting structure, and from the starting structure too where the guess goes far. A few collinear magnetic orders are tried wherever a moment survives, and the relaxation keeps the starting symmetry unless such an order lowers it. All this is at 0 K, for perfectly ordered crystals, without zero-point energy, spin–orbit coupling, a Hubbard U or long-range dispersion forces."}, "structure": {"origin_choice": 2, "cell": {"a": 9.289}, "sites": [["Na", "16c", 0, 0, 0], ["Mo", "8b", 0.375, 0.375, 0.375], ["O", "32e", 0.2633, 0.2633, 0.2633]], "relaxed_in": "BLYP", "starting_structure": "a measured one from the Crystallography Open Database", "before_relaxation": {"space_group": "Fd-3m", "origin_choice": 2, "cell": {"a": 9.109}, "sites": [["Na", "16c", 0, 0, 0], ["Mo", "8b", 0.375, 0.375, 0.375], ["O", "32e", 0.2627, 0.2627, 0.2627]]}}, "values": {"volume_Å3_per_atom": 14.31, "density_g_per_cm3": 3.41, "formation_energy_eV_per_atom": -2.245, "band_gap_eV": 4.24, "least_direct_gap_eV": 4.26, "magnetic_order": "none"}, "measured": ["Measured at 298 K: a = 9.109 Å (Fortes, Acta Crystallographica E, 2015; COD 2240655). The relaxed volume is 6.0% larger. In the measured cell, the relaxed fractional coordinates put every atom within 0.01 Å of its measured place."], "notes_on_the_results": {"notes": ["Relaxed Na₂MoO₄: space group Fd-3m, 14 atoms in the primitive cell, 14.31 Å³ per atom, 3.41 g/cm³", "Neighbours: Na has 6 O at 2.45 Å [NaO₆ octahedron, angles 84 to 96°]. Mo has 4 O at 1.80 Å [MoO₄ tetrahedron]. O has 1 Mo at 1.80 Å and 3 Na at 2.45 Å. The shortest Na–Na distance is 3.28 Å and Na–Mo 3.85 Å.", "Formation energy: −2.245 eV per atom, from bcc Na (space group Im-3m), bcc Mo (space group Im-3m) and O₂ molecules.", "Magnetism: no moments survive from a start with parallel spins.", "Band gap (BLYP): 4.24 eV, indirect, from Γ to a point near k = (0.49, 0, 0). The least direct gap is 4.26 eV, at Γ. Here k is in the reciprocal axes of the conventional cell."]}, "run_times": {"this_calculation": ["BLYP single point, 2 runs (14 atoms): 2 s (6×6×6 k-mesh) and 3 s (4×4×4 k-mesh, spin-polarised) on 4 vCPUs (AMD EPYC).", "BLYP relaxation (14 atoms, 4×4×4 k-mesh, 7 steps): 8 s on 4 vCPUs (AMD EPYC).", "BLYP single point with band energies, 2 runs (14 atoms, 4×4×4 k-mesh): 3 s (bands at 33 k-points) and 4 s (bands at 8 k-points) on 4 vCPUs.", "Together these used 80 vCPU-seconds."]}}